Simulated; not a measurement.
{"formula": "Sr2UF8", "space_group": "C2/m", "property": "altermagnetism and spin splitting", "method": {"name": "r²SCAN+U (U = 1 eV on uranium)", "program": "dft", "known_error": "Its classing of a given order agreed with a second analysis for all 137 antiferromagnets in our tests, so it is as sure as the calculated order and structure."}, "notes": ["These values belong to the calculated collinear order, which may well not be the real one, and another order would have others.", "In the calculated order, spins are opposed in all of the U–U pairs at 4.08 Å and in none at 5.62 Å. The real crystal's pattern can be another.", "The values leave out spin–orbit coupling.", "The remaining notes are on the crystal's structure and ground state.", "The moments on uranium are the spins alone, without the orbital moment, which opposes the spin and is usually as large or larger. The real moments on uranium, and their order, may be quite different, or they may vanish.", "In our tests on UO₂, CeO₂ and CeF₃, the gap in r²SCAN+U was about 1 to 3 eV too narrow (against the measured gaps in Chen and Kaltsoyannis, J. Phys. Chem. C 126, 11426, 2022; Lukens et al., Chemical Science, 2023; and Itoh et al., Journal of Luminescence, 2009).", "With spin–orbit coupling a gap in r²SCAN+U is usually too narrow, so it needn't be nearer the real one than the gap without.", "r²SCAN+U can choose the wrong magnetic order, or give one to a crystal that really has none."], "caution": "The crystal's structure or ground state is in some doubt; see the notes after the results.", "values": {"is_altermagnet": false, "largest_spin_moment_within_a_sphere_μB": 1.67}, "structure": {"cell": {"a": 14.163, "b": 4.078, "c": 5.621, "beta": 110.66}, "sites": [["Sr", "4i", 0.3185, 0, 0.3179], ["U", "2a", 0, 0, 0], ["F", "4i", 0.092, 0, 0.4059], ["F", "4i", 0.1486, 0, 0.9373], ["F", "4i", 0.2907, 0, 0.7159], ["F", "4i", 0.4778, 0, 0.1967]], "relaxed_in": "r²SCAN+U (U = 1 eV on uranium)", "starting_structure": "a calculated one from the Alexandria database"}, "ground_state": {"method": "r²SCAN+U", "program": "dft", "energy_above_hull_meV_per_atom": 16, "magnetic_order": "antiferromagnetic", "kind_of_order_is_decided_in_this_method": false}, "notes_on_the_results": {"notes": ["It isn't an altermagnet, since a translation takes one spin's atoms to the other's, which makes the two spins' bands the same at every k-point. None of the orders that were searched is one.", "The remaining notes are on the crystal's structure and ground state.", "The magnetic order is undecided, since the lowest states are too close to rank with confidence.", "The gap depends on the order: in r²SCAN+U and on the same k-points, another state, with a net moment of 2.0 μB per formula unit, has a gap that is 0.13 eV narrower."]}}